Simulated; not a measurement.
{"formula": "LaPoCl", "space_group": "P4/nmm", "property": "Bader charges", "method": {"name": "r²SCAN+rVV10, with Bader's analysis of the density", "program": "our DFT code", "known_error": "In our tests on over 100 crystals, our DFT code's and VASP's mean charges of an element differed by 0.01 e in the median, and by about 0.3 e at most, in perchlorates, where our DFT code's match a calculation with all the electrons."}, "notes": ["A Bader charge is not an oxidation state: in a salt it's usually smaller, and in an alloy it also counts how the atoms share the space.", "Our own script averages the atoms' charges, and gives any maximum of the density on a bond between two like atoms of a non-metal or metalloid to those atoms.", "The values leave out spin–orbit coupling.", "The remaining notes are on the crystal's structure and ground state.", "Nearly all the compounds of Po from which the hull is built are copies of like elements' compounds, so a missing competing phase is likelier than usual.", "The ground state's two gaps alone don't show whether spin–orbit coupling has inverted the bands.", "Without spin–orbit coupling, the gap in r²SCAN+rVV10 of a compound of Pb, Bi or Po can be far wider than the real one, as it is in PbTe and Bi₂Te₃.", "With spin–orbit coupling a gap in r²SCAN+rVV10 is usually too narrow, unless the bands are inverted, so it needn't be nearer the real one than the gap without."], "structure": {"origin_choice": 2, "cell": {"a": 4.589, "c": 8.436}, "sites": [["La", "2c", 0.25, 0.25, 0.2337], ["Po", "2c", 0.25, 0.25, 0.6369], ["Cl", "2a", 0.75, 0.25, 0]], "relaxed_in": "r²SCAN+rVV10", "starting_structure": "a guess, made by putting other elements into another crystal's structure, with its cell estimated from like compounds, by learned potentials and a fit to DFT's volumes"}, "values": {"mean_charges_e": {"La": 1.82, "Po": -1.05, "Cl": -0.78}, "mean_basin_volumes_Å3": {"La": 22.2, "Po": 42.5, "Cl": 24.2}}, "ground_state": {"method": "r²SCAN+rVV10", "program": "our DFT code", "energy_above_hull_meV_per_atom": 0, "magnetic_order": "none"}, "run_times": {"this_property": ["Our DFT code, r²SCAN+rVV10 single point with Bader charges (6 atoms, 192 k-points): 8 s on 4 vCPUs (AMD EPYC)."]}}